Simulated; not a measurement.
{"formula": "Zr4CuC2S", "space_group": "P-6m2", "property": "magnetic ground state among collinear orders", "method": {"name": "r²SCAN", "program": "dft", "known_error": "On metals with no moment on V to Ni or in an f shell in our tests, it told rightly whether a magnet has a net moment or is an antiferromagnet in 4 of 7, gave moments to 7 of 18 that have no magnetic order, and made weak magnets' moments several times too large. Its competing phases and elements may have used any of our builds. Put on one zero, their energies agreed within 0.13 meV per atom in nine of ten, but about one magnetic run in fifty ended in another state."}, "notes": ["The moments are spins alone, and a site's is that within a sphere whose radius is about 0.4 of its atom's shortest bond.", "A label such as Zr2 counts that element's sites, in the structure's order.", "The polarisation is averaged over about 0.1 eV."], "caution": "Some of these results are doubtful; see the notes after them.", "structure": {"cell": {"a": 3.378, "c": 12.795}, "sites": [["Zr", "2g", 0, 0, 0.3571], ["Zr", "2h", "1/3", "2/3", 0.1603], ["Cu", "1a", 0, 0, 0], ["C", "2i", "2/3", "1/3", 0.2592], ["S", "1d", "1/3", "2/3", 0.5]], "relaxed_in": "r²SCAN", "starting_structure": "a calculated one from the Open Quantum Materials Database"}, "values": {"magnetic_order": "ferromagnetic", "kind_of_order_is_decided_in_this_method": false, "net_moment_μB_per_formula_unit": 0.73, "magnetisation_T": 0.067, "site_moments_μB": {"Zr2": 0.08, "Cu": 0.08}, "spin_polarisation_at_fermi_level_percent": 26, "list_of_orders": [{"order": "parallel spins", "energy_meV_per_magnetic_atom": 0}, {"order": "no moments", "energy_meV_per_magnetic_atom": 5.3}]}, "ground_state": {"method": "r²SCAN", "program": "dft", "energy_above_hull_meV_per_atom": 94}, "notes_on_the_results": {"notes": ["By their coarse meshes of k-points, the list's energies can be several meV off.", "The magnetic order is undecided, since no order with opposed spins was tried. The values are for parallel spins. DFT often gives a metal weak moments that the real one lacks, so this one's may not be real.", "This is the lowest state found from two collinear starts. The list's distances and energies, per magnetic atom, are from rougher runs with fewer k-points, on the structure relaxed from parallel spins. With the two compared states relaxed and with the full k-points, the best other state lies 3.3 meV per magnetic atom higher. The atoms that count as magnetic here are half of the Zr and all of the Cu."]}}